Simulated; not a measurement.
{"formula": "PbTiO3", "space_group": "P4mm", "property": "relaxed structure and ground state", "method": {"name": "B3LYP", "program": "dft", "in_general": "The crystal is relaxed with density functional theory in a plane-wave PAW code, using B3LYP, a hybrid functional that was fitted to molecules, with a fifth of exact exchange, with spin. DFT starts from a learned potential's guess (PET-MAD or PET-OMat) where that lies near the starting structure, and from the starting structure too where the guess goes far. A few collinear magnetic orders are tried wherever a moment survives, and the relaxation keeps the starting symmetry unless such an order lowers it. All this is at 0 K, for perfectly ordered crystals, without zero-point energy, spin–orbit coupling, a Hubbard U or long-range dispersion forces. Here r²SCAN relaxes each crystal first and searches its magnetic orders. B3LYP then relaxes it again on a coarser k-mesh, and its energy is corrected to the usual mesh by the change that r²SCAN shows between the two. In HSE06, where we tested it, that leaves an error of about 2 meV per atom in an insulator, and up to 20 in a metal. Where both functionals give a crystal no moments and a gap of over 0.15 eV, and r²SCAN shows that the coarser mesh displaces its structure, that is corrected in the same way.", "caveats": ["Spin–orbit coupling, which is left out, may narrow this gap. In our tests on 186 insulators with lead, pooled over methods from PBE and r²SCAN to hybrids and G₀W₀, it took 0.3 eV off the gap in the median, and up to 1.4."]}, "values": {"volume_Å3_per_atom": 14.44, "density_g_per_cm3": 6.97, "band_gap_eV": 3.76, "least_direct_gap_eV": 4.4, "magnetic_order": "none"}, "structure": {"cell": {"a": 3.825, "c": 4.935}, "sites": [["Pb", "1a", 0, 0, 0], ["Ti", "1b", 0.5, 0.5, 0.4301], ["O", "1b", 0.5, 0.5, 0.7772], ["O", "2c", 0.5, 0, 0.3145]], "relaxed_in": "B3LYP", "starting_structure": "a measured one from the Crystallography Open Database", "before_relaxation": {"space_group": "P4mm", "cell": {"a": 3.899, "c": 4.15}, "sites": [["Pb", "1a", 0, 0, 0], ["Ti", "1b", 0.5, 0.5, 0.4618], ["O", "1b", 0.5, 0.5, 0.887], ["O", "2c", 0.5, 0, 0.385]]}}, "measured": ["Measured at 298 K: a = 3.899 Å and c = 4.150 Å (Yoshiasa et al., Acta Crystallographica B, 2016; COD 2107521). The relaxed volume is 14.4% larger. In the measured cell, the relaxed fractional coordinates put every atom within 0.24 Å of its measured place."], "notes_on_the_results": {"notes": ["Relaxed PbTiO₃: space group P4mm, 5 atoms in the primitive cell, 14.44 Å³ per atom, 6.97 g/cm³", "Neighbours: Pb has 8 O (4 at 2.46 and 4 at 2.92 Å). Ti has 5 O (1 at 1.71 and 4 at 2.00 Å) [TiO₅ square pyramid]. O1 has 1 Ti at 1.71 Å and 4 Pb at 2.92 Å. O2 has 2 Ti at 2.00 Å (147° apart) and 2 Pb at 2.46 Å. The shortest Pb–Ti distance is 3.44 Å, Pb–Pb 3.82 Å and Ti–Ti 3.82 Å.", "The strongest bonds, judged by their lengths, form layers, but the longer bonds between those, of which the shortest is Pb–O at 2.92 Å, add up to enough for the network to count as three-dimensional. They wouldn't if all were about 0.1 Å longer, so calling it three-dimensional says little about how firmly the layers hold.", "Formation energy: −2.544 eV per atom, from fcc Pb (space group Fm-3m), hcp Ti (space group P6_3/mmc) and O₂ molecules.", "Magnetism: no moments.", "r²SCAN had relaxed the crystal to 13.24 Å³ per atom.", "Band gap (B3LYP): 3.76 eV, indirect, from X to Z. The least direct gap is 4.40 eV, at X. Spin–orbit coupling, which is left out, may narrow this gap. In our tests on 186 insulators with lead, pooled over methods from PBE and r²SCAN to hybrids and G₀W₀, it took 0.3 eV off the gap in the median, and up to 1.4. On this structure r²SCAN's gap is 2.43 eV, and its least direct gap is 3.28 eV."]}, "run_times": {"this_calculation": ["r²SCAN single point, 3 runs (5 atoms): from 4 s (64 k-points) to 12 s (490 k-points) on 4 vCPUs, summing to 22 s.", "r²SCAN relaxation, 3 runs (5 atoms): from 5 s (150 k-points, 2 steps) to 8 s (588 k-points, 2 steps) on 4 vCPUs (Intel Xeon), summing to 21 s.", "B3LYP relaxation, 2 runs (5 atoms): 9 s (64 k-points, 2 steps) and 17 s (5×5×5 k-mesh, 9 steps) on 16 vCPUs.", "r²SCAN single point with band energies, 2 runs (5 atoms, 150 k-points): 3 s (bands at 13 k-points) and 5 s (bands at 98 k-points) on 4 vCPUs (AMD EPYC).", "B3LYP single point with band energies (5 atoms, 180 k-points, bands at 2 k-points): 26 s on 16 vCPUs (Intel Xeon).", "Together these used 17 vCPU-minutes."]}}